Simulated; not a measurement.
{"property": "capture of carriers at a defect's level", "host": "α-Al₂O₃", "formula": "Al2O3", "space_group": "R-3c", "defect": "Y on a site of Al next to an interstitial O", "symbol": "Y_Al–O_i", "level": "(-1/-2)", "method": "Every value is calculated by DFT, and not measured, in our plane-wave PAW DFT code. Each is under its method's name: the screened hybrid HSE06; DD-r²SCAN, which is r²SCAN with a share of 1/ε∞ = 0.322 of unscreened exact exchange; the middle-range hybrid HISS; or plain r²SCAN, whose gap is too narrow. The cell has 190 sites, on r²SCAN's lattice, with one mean-value k-point and smooth cutoffs centred on 510 eV (HSE06 and HISS) and 540 eV (DD-r²SCAN and r²SCAN). Each charge's start came from a search of many sites, shapes and spins in r²SCAN and HSE06, on an earlier build. HSE06 relaxed those starts. To find two states that a downhill path joins, one charge's structure is then given the other charge and relaxed. Each method relaxed both states at those spins, and followed each along the line through the minima, with closed shells kept unpolarised. Lower electronic states were searched for at both minima's structures, and not at the other points. The points take a looser SCF tolerance than the default, which moved a test's energy by under 0.2 meV. Where the carrier leaves its orbital on the defect, the difference of the two curves is extended as a straight line. Levels have Kumagai and Oba's correction (Phys. Rev. B 89, 195205), and count from that method's own band edges. The ions beyond the cell are added, as a second vibration that a point charge displaces, to the relaxation energies, Huang–Rhys factors, light, barriers and cross-sections. Cross-sections follow Alkauskas, Yan and Van de Walle (Phys. Rev. B 90, 075202), on each method's anharmonic curves. All take HSE06's electron–phonon coupling with the bands within 26 meV of the edge, uncorrected for the cell's charge, and a point charge's Sommerfeld factor at HSE06's harmonic mean mass. That analysis is by our own code. There is no spin–orbit coupling, dispersion term, vibrational entropy or narrowing of the gap by vibrations.", "lab_check": {"result": "This kind missed most of the marks that were set before it was compared with measurements. Only its levels passed. The figures are HSE06's, mostly for Si, Ge and GaN, and no gate oxide or silicon nitride was checked.", "levels": "Passed in HSE06 and DD-r²SCAN, and missed in the other two. 55 of 57 were found, and missed by 0.13 eV on average (10% of the gap), and by up to 0.67. DD-r²SCAN's missed by 0.13, HISS's by 0.18 and r²SCAN's by 0.28. Differences within a host missed by 0.14 eV, which is 90% of their mean size, though those over 0.2 eV had the right sign in 93% of pairs. The only three in oxides (Ga₂O₃ and ZnO) were all about 0.4 eV too shallow (34 to 71% of their depth). HSE06's gaps of GaN and AlN are 8% too narrow, and the other hybrids' 5 to 16% too wide. Oxides' gaps may be further off.", "relaxation_energies": "Missed. 20 were too large by 0.17 eV on average (53% of the measured mean), as an offset and not a factor, and the other hybrids' were larger still. In GaN about 0.07 eV of that comes from how the measured ones are defined. Changes within a host were good to 28%, and those over 0.1 eV had the right sign in 96% of pairs. Ten phonon energies were 37% too low, largely as they leave out the ions beyond the cell.", "light": "Missed. All 16 energies were too low, by 0.45 eV on average (17%; DD-r²SCAN's missed by 12% and HISS's by 11%) and by up to 1.3 in ZnO, though changes over 0.2 eV within a host all had the right sign. Ten widths in GaN were within 11% on average, but their order was unreliable.", "cross_sections": "Missed badly. 30 of 44 got a value. The 16 that release under three times their relaxation energy were off by a median factor of 10, and by up to 10⁵. The other 14 were off by a median factor of about 6,000, and by up to 10¹⁰ or more, nearly all too low, as were all 7 at attractive centres.", "barriers": "Missed. The cross-sections' own had a value for only 11, which missed by 0.02 eV on average, or as much as their size. Of the 16 classical barriers on the curves, 8 were under 0.1 eV, and the rest were 0.12 to 2.3 eV. So a high barrier or a small cross-section here doesn't show that the real capture is slow."}, "known_error": "A random sample, of 69 levels of 25 defects, was repeated in HSE06 in a cell about twice as large, at one k-point. In gaps over 2 eV the levels moved by 0.3% of the gap on average, the relaxation energies by 1.5% of their mean and the barriers by 5% of theirs. In narrower gaps those were 1.3%, 7% and 27%, the last mostly in a few cases. Cross-sections typically moved under twofold, but at worst by over 10⁵ (in Ge). By the later, fuller set of those repeats, about one in nine distances between the minima, and one in seven Huang–Rhys factors, moved by 10% or more. Searching 26 crossings in all coordinates changed their barriers by about 20% of their mean, and lowered 5 by over 0.1 eV. In a small cell, VASP's HSE06 repeated 172 sums of the two relaxation energies to 0.3% of their mean in the wider gaps, and to 0.5% in the narrower. In one more it ended in another electronic state, and was 55% higher. A barrier that rests on an extended curve is rough. Searching 61 defects again, with three times the random moves, found a lower state at 7 of their 183 stable charges (4%).", "definitions": "Q is the mass-weighted distance along the straight line from the higher charge's minimum (x = 0) to the lower's (x = 1). A charge's relaxation energy is its energy at the other's structure above its own minimum. Its phonon energy is from the cell's curvature along Q about that minimum, and its Huang–Rhys factor counts the phonons in its relaxation. A barrier on the curves is the least classical energy at which the two states meet, with the carrier at its band's edge. Tunnelling or a crossing off the line can make a real activation energy far lower, and a repulsive centre's field adds to it. Marcus's is (released − λ)²/4λ, for the mean relaxation energy λ, where the two are within twofold. A capture is inverted if it releases more than the final charge's relaxation energy. Light's energies are vertical ones, between the level and that band's edge. They're given where they lie in the gap and both charges keep the carrier on the defect, and don't show that it glows. A width is at half height, for a Gaussian. It takes one vibration along the line for all those in the cell, and so is narrower than they would give wherever soft and stiff ones both take part. A cross-section is for direct capture by many phonons alone, into one final structure, and is the coefficient over √(3kT/m), with the density-of-states mass. It leaves out capture through excited or hydrogen-like states, other vibrations, Auger capture and light, so a real one can be far larger. The carrier is taken to be in its band, though many oxides trap holes by themselves. A host's atom between the sites, with an empty site beside it, has sometimes just swung aside by about 1 Å, with its bonds whole. A small v is a vacancy.", "notes_with_values_in_HSE06_unless_they_name_another_method": ["Some of these results are doubtful; see the notes after them."], "band_gap_eV": {"HSE06": 8.11, "DD-r²SCAN": 10.15, "HISS": 9.45, "r²SCAN": 7.15}, "level_above_valence_band_eV": {"HSE06": 3.73, "DD-r²SCAN": 4.77, "HISS": 4.24, "r²SCAN": 3.03}, "distance_between_the_minima_u½Å": {"HSE06": 3.59, "DD-r²SCAN": 3.76, "HISS": 3.72, "r²SCAN": 3.56}, "longest_move_of_an_atom_Å": {"HSE06": 0.42, "DD-r²SCAN": 0.43, "HISS": 0.43, "r²SCAN": 0.42}, "part_of_each_relaxation_energy_from_ions_beyond_the_cell_eV": 0.39, "states": [{"charge": -1, "net_spin_μB": 1, "structure_in_HSE06": "One Y lies on a 6-fold site of Al, with 7 O at 2.08 to 2.30 Å. One O lies between the sites, with 3 Al at 1.85 to 2.31 Å, 3 O at 1.86 to 2.40 Å and 1 Y at 2.18 Å. Those two atoms are 2.18 Å apart. Of the host's other atoms, these have drawn apart: O–Al from 1.97 to 2.69 Å.", "relaxation_energy_eV": {"HSE06": 2.45, "DD-r²SCAN": 2.77, "HISS": 2.74, "r²SCAN": 2.13}, "phonon_energy_meV": {"HSE06": 40, "DD-r²SCAN": 41, "HISS": 41, "r²SCAN": 39}, "Huang_Rhys_factor": {"HSE06": 55.0, "DD-r²SCAN": 62.0, "HISS": 61.0, "r²SCAN": 48.0}}, {"charge": -2, "net_spin_μB": 0, "structure_in_HSE06": "One O lies between the sites, with 4 Al at 1.87 to 1.92 Å and 4 O at 2.12 to 2.43 Å. One Y lies 0.31 Å from a 6-fold site of Al, with 7 O at 2.09 to 2.32 Å. Those two atoms are 4.19 Å apart. Of the host's other atoms, these have drawn apart: Al–O from 1.97 to 2.81 Å.", "relaxation_energy_eV": {"HSE06": 2.78, "DD-r²SCAN": 2.98, "HISS": 2.98, "r²SCAN": 2.68}, "phonon_energy_meV": {"HSE06": 58, "DD-r²SCAN": 59, "HISS": 59, "r²SCAN": 57}, "Huang_Rhys_factor": {"HSE06": 45.0, "DD-r²SCAN": 48.0, "HISS": 48.0, "r²SCAN": 44.0}}], "electron_capture": {"reaction": "Y_Al–O_i(-1) + e⁻ → Y_Al–O_i(-2)", "centre": "repulsive", "energy_released_eV": {"HSE06": 4.39, "DD-r²SCAN": 5.38, "HISS": 5.21, "r²SCAN": 4.12}, "Marcus's_barrier_eV": {"HSE06": 0.3, "DD-r²SCAN": 0.54, "HISS": 0.48, "r²SCAN": 0.31}, "emitted_light_eV": {"HSE06": 1.6, "DD-r²SCAN": 2.39, "HISS": 2.23, "r²SCAN": 1.44}, "its_width_at_0_K_eV": {"HSE06": 0.75, "DD-r²SCAN": 0.76, "HISS": 0.76, "r²SCAN": 0.73}, "absorbed_light_that_frees_the_carrier_eV": {"HSE06": 6.83, "DD-r²SCAN": 8.14, "HISS": 7.94, "r²SCAN": 6.25}, "doubts_on_the_cross_section": "With the coupling at Y_Al–O_i(-1) instead, HSE06 gives 2.7e-22 cm².", "direct_multiphonon_cross_section_at_300_K_cm²": {"HSE06": 1.5e-20, "DD-r²SCAN": 1.7e-24, "HISS": 1.7e-23, "r²SCAN": 5.4e-20}, "its_range_among_the_hybrids_in_decades": 3.9, "in_HSE06": {"coupling_eV_per_u½Å": 0.026, "coupling_taken_at": "Y_Al–O_i(-2)", "Sommerfeld_factor_at_300_K": 0.011, "coefficient_at_300_K_cm³_per_s": 2.8e-13, "cross_section_cm²": {"150 K": 1.3e-21, "450 K": 9.1e-20}, "its_activation_energy_near_300_K_eV": 0.11}}, "hole_capture": {"reaction": "Y_Al–O_i(-2) + h⁺ → Y_Al–O_i(-1)", "centre": "attractive", "energy_released_eV": {"HSE06": 3.73, "DD-r²SCAN": 4.77, "HISS": 4.24, "r²SCAN": 3.03}, "barrier_rests_on_an_extended_curve_in": "HSE06, DD-r²SCAN, HISS and r²SCAN", "barrier_on_the_curves_eV": {"r²SCAN": "0.1 to 0.3, by where the extension begins"}, "Marcus's_barrier_eV": {"HSE06": 0.12, "DD-r²SCAN": 0.31, "HISS": 0.17, "r²SCAN": 0.04}, "emitted_light_eV": {"HSE06": 1.28, "DD-r²SCAN": 2.01, "HISS": 1.5, "r²SCAN": 0.9}, "its_width_at_0_K_eV": {"HSE06": 0.71, "DD-r²SCAN": 0.76, "HISS": 0.76}, "absorbed_light_that_frees_the_carrier_eV": {"HSE06": 6.51, "DD-r²SCAN": 7.76, "HISS": 7.21, "r²SCAN": 5.71}, "doubts_on_the_cross_section": "With the coupling at Y_Al–O_i(-2) instead, HSE06 gives 6.4e-18 cm². An attractive centre often captures much faster through its hydrogen-like states.", "direct_multiphonon_cross_section_at_300_K_cm²": {"HSE06": 6.9e-16, "DD-r²SCAN": 1.4e-18, "HISS": 2.1e-16}, "its_range_among_the_hybrids_in_decades": 2.7, "in_HSE06": {"coupling_eV_per_u½Å": 0.022, "coupling_taken_at": "Y_Al–O_i(-1)", "Sommerfeld_factor_at_300_K": 31.0, "coefficient_at_300_K_cm³_per_s": 5.5e-09, "cross_section_cm²": {"150 K": 9e-16, "450 K": 8.7e-16}, "its_activation_energy_near_300_K_eV": 0.0}}, "agreement_between_methods": {"the_level_lies": {"in the gap's lower half": "HSE06, DD-r²SCAN, HISS and r²SCAN"}, "the_lower_barrier_on_the_curves_is": {"the hole's": "HSE06, DD-r²SCAN and HISS"}, "the_electron's_capture_is": {"inverted": "HSE06, DD-r²SCAN, HISS and r²SCAN"}, "the_hole's_capture_is": {"inverted": "HSE06, DD-r²SCAN, HISS and r²SCAN"}, "range_of_λ_among_the_hybrids_as_percent_of_its_mean": 9}, "atoms_in_HSE06": {"orbital_that_takes_the_carrier": "By Löwdin's projections at x = 0.5 and one k-point, which can make like atoms differ, it has 44% on O2 (mostly p) and 37% on O1 (mostly p), and 1% on the half of the atoms that is furthest from the defect.", "bonds_and_near_distances_that_change_most_Å_from_-1_to_-2": ["Al4–O2 2.653 → 1.886", "Al3–O1 2.315 → 1.891", "Al4–O14 1.989 → 2.336", "Al4–O15 1.990 → 2.317", "O13–Al3 2.018 → 2.338", "O1–O2 1.86 → 2.12", "Al1–O11 2.042 → 2.175"], "columns": "atom | place at x = 0, in Å from the defect's middle | move to x = 1, in Å | moments at x = 0 and 1, in μB | Bader charges likewise", "nearest_atoms": ["Y1 | 0.09 -0.49 0.97 | -0.01 0.02 -0.02 | 0.02 0.00 | 2.20 2.19", "O1 | -0.09 0.49 -0.97 | -0.20 0.06 0.04 | 0.40 0.00 | -1.31 -1.66", "Al1 | 0.08 -0.50 -2.53 | -0.05 0.07 0.05 | 0.01 0.00 | 2.59 2.59", "Al2 | 0.16 2.24 -0.39 | -0.01 -0.01 0.02 | 0.00 0.00 | 2.59 2.58", "O2 | -1.21 1.02 -2.36 | -0.10 -0.10 -0.40 | 0.48 0.00 | -1.28 -1.71", "O3 | 0.96 -2.28 0.35 | -0.01 0.00 0.01 | 0.00 0.00 | -1.66 -1.66", "O4 | -1.94 -0.46 0.41 | -0.03 -0.02 0.03 | 0.00 0.00 | -1.66 -1.65", "O5 | 1.31 1.17 0.57 | 0.01 -0.01 -0.02 | 0.03 0.00 | -1.64 -1.66", "O6 | -0.73 0.77 2.66 | 0.00 0.00 0.00 | 0.00 0.00 | -1.68 -1.67", "O7 | 1.62 -0.50 2.67 | 0.00 0.01 -0.01 | 0.00 0.00 | -1.68 -1.68", "O8 | -0.65 -1.89 2.65 | -0.01 0.00 0.00 | 0.00 0.00 | -1.68 -1.69", "Al3 | -2.38 0.83 -0.95 | 0.22 -0.02 -0.14 | 0.01 0.00 | 2.59 2.59", "O9 | 1.84 -0.70 -1.75 | -0.05 0.03 0.03 | 0.00 0.00 | -1.72 -1.73", "O10 | -1.41 -0.64 -4.05 | -0.02 -0.20 -0.12 | 0.01 0.00 | -1.72 -1.72", "O11 | 0.81 -1.81 -3.91 | 0.02 -0.03 -0.02 | 0.00 0.00 | -1.72 -1.72", "O12 | -1.59 2.41 -4.05 | 0.02 0.17 -0.06 | 0.03 0.00 | -1.71 -1.73", "O13 | -3.85 0.90 0.42 | -0.02 0.00 0.06 | 0.00 0.00 | -1.72 -1.71", "Al4 | -2.29 0.83 -4.77 | 0.16 0.01 0.32 | 0.01 0.00 | 2.59 2.59", "O14 | -3.04 -0.43 -6.12 | -0.02 -0.03 -0.04 | 0.00 0.00 | -1.73 -1.72", "O15 | -3.04 2.09 -6.11 | -0.02 0.04 -0.02 | 0.00 0.00 | -1.72 -1.72"]}, "curves_in_HSE06": {"columns": "x | Q in u½Å | the cell's energy in eV above its own minimum, of Y_Al–O_i(-1) | of Y_Al–O_i(-2). Brackets mark a point that the curve leaves out, as one charge's electrons are changing their state there or before it, and a dash one that wasn't obtained.", "points": ["-0.92 | -3.31 | 2.629 | 7.465", "-0.70 | -2.51 | 1.424 | 5.855", "-0.48 | -1.71 | 0.623 | 4.532", "-0.25 | -0.90 | 0.163 | 3.422", "0.00 | 0.00 | 0.000 | 2.387", "0.25 | 0.90 | 0.142 | 1.519", "0.50 | 1.80 | 0.540 | 0.792", "0.75 | 2.69 | 1.171 | 0.241", "1.00 | 3.59 | 2.054 | 0.000", "1.20 | 4.32 | (2.791) | 0.246", "1.31 | 4.69 | – | 0.637", "1.43 | 5.13 | – | 1.455", "1.54 | 5.52 | – | 2.669"]}, "host_crystal": {"primitive_cell_Å": ["-4.7596 0.0000 0.0000", "2.3798 -4.1219 0.0000", "-2.3798 1.3740 4.3321"], "supercell_matrix": [[-2, -3, -1], [0, 2, -1], [3, 0, -1]], "nearest_image_Å": 12.7, "means_over_directions_in_r²SCAN": {"optical_permittivity": 3.1, "static_permittivity": 10.1, "mean_longitudinal_optical_phonon_meV": 108}, "masses_of_one_band_and_valley_in_HSE06": {"electron": {"density_of_states": 0.38, "harmonic_mean": 0.38}, "hole": {"density_of_states": 2.1, "harmonic_mean": 0.9}}}, "notes_on_the_results": {"notes_with_values_in_HSE06_unless_they_name_another_method": ["Y_Al–O_i(-1) is never the lowest charge (a negative U), by at least 0.13 eV: 0 and -2 are equal at 4.14 eV from the valence band's edge.", "In Y_Al–O_i(-2) the parts have moved apart.", "When the search's Y_Al–O_i(-2), which is 0.29 eV above the lowest, was given a hole, it relaxed to a state 0.54 eV above the lowest Y_Al–O_i(-1).", "In r²SCAN the range of the hole's barrier includes an extension from a point at which two orbitals seem to mix, which tends to be too high.", "In r²SCAN the carrier changes its orbital on the defect between the minima. The curves keep to one orbital, so barriers beyond that change are less sure."]}, "run_times": ["HSE06 relaxation and search for lower electronic states in our DFT code, 4 runs (191 atoms): 22 to 47 s each on one H100.", "HSE06 in our DFT code: both charges' relaxations, the points of both curves, and the searches for lower electronic states (191 atoms): 139 s on one H100.", "HSE06 relaxation of the perfect supercell, and band edges in the primitive cell, in our DFT code (190 atoms): 22 s on one H200.", "HSE06 electron–phonon couplings with the band edges in our DFT code (191 atoms): 127 s on one H100.", "DD-r²SCAN in our DFT code: both charges' relaxations, the points of both curves, and the searches for lower electronic states (191 atoms): 222 s on one H100.", "DD-r²SCAN relaxation of the perfect supercell, and band edges in the primitive cell, in our DFT code (190 atoms): 14 s on one H200.", "HISS in our DFT code: both charges' relaxations, the points of both curves, and the searches for lower electronic states (191 atoms): 248 s on one H100.", "HISS relaxation of the perfect supercell, and band edges in the primitive cell, in our DFT code (190 atoms): 28 s on one H200.", "r²SCAN in our DFT code: both charges' relaxations, the points of both curves, and the searches for lower electronic states (191 atoms): 479 s on 32 vCPUs (Intel Xeon 6975P-C).", "r²SCAN relaxation of the perfect supercell, and band edges in the primitive cell, in our DFT code (190 atoms): 12 s on 32 vCPUs (AMD EPYC)."]}